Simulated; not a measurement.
{"series": "CHCHNH2* → CHCHNH* + H*, on the clean faces of conductors", "what_changes": "the face", "about": "These values are gathered from the members' own records, and the series may have further members that aren't given here. A pair of members is compared in the methods that have both. The methods disagree on it if two put it in opposite orders, each by more than any stated margin, and it's otherwise too close to tell if one is within that margin. Signs are counted likewise. A percentage is null where the mean size is within the margin. Agreement between methods doesn't show that they're right.", "quantities": [{"quantity": "the reaction's energy, in eV", "methods_and_checks": ["Plane-wave PAW DFT. rev-vdW-DF2 made the structures and vibrations, from starts that learned potentials proposed, and r²SCAN+rVV10, optB88-vdW and RPBE are single points on those structures. optB88-vdW is close kin to rev-vdW-DF2, so their agreement shows little, and RPBE has no dispersion, so it binds large fragments too weakly. A star marks what is adsorbed. Each fragment is alone in its cell on a clean face, where a film that grows is crowded and rough. Energies are electronic, with no zero-point energy unless they say so. Against 9 binding energies of H, O and small molecules on Ru, Rh and Ir, derived from measurements, the mean absolute error was 0.33 eV (29% of the mean size) in rev-vdW-DF2, 0.49 (43%) in r²SCAN+rVV10, 0.33 (29%) in optB88-vdW and 0.29 (25%) in RPBE. In rev-vdW-DF2, all of them were too strong. RPBE's error is mostly that of NH₃ and two alkanes, which it binds too weakly or not at all. In rev-vdW-DF2, 7 differences between them of over 0.2 eV (0.61 on average) were 25% off, and 100% had the right sign. So rev-vdW-DF2 missed our pass mark (0.2 eV and 25%, with differences under 50% off and 85% right in sign). Trends between faces are barely tested. No measured case had a halogen, a precursor or a large ligand, or was on Mo or a compound."], "members": [{"member": "CoSi₂(110)", "rev-vdW-DF2": -0.48, "r²SCAN+rVV10": -0.65, "optB88-vdW": -0.48, "RPBE": -0.39}, {"member": "NiAl(100)", "rev-vdW-DF2": -0.39, "r²SCAN+rVV10": -0.45, "optB88-vdW": -0.45, "RPBE": -0.38}, {"member": "NiAl(110)", "rev-vdW-DF2": -0.29, "r²SCAN+rVV10": -0.31, "optB88-vdW": -0.32, "RPBE": -0.35}, {"member": "NiSi(010)", "rev-vdW-DF2": -0.48, "r²SCAN+rVV10": -0.58, "optB88-vdW": -0.55, "RPBE": -0.56}, {"member": "NiSi₂(111)", "rev-vdW-DF2": -0.41, "r²SCAN+rVV10": -0.54, "optB88-vdW": -0.47, "RPBE": -0.31}, {"member": "Ni₂Al₃(10-11)", "rev-vdW-DF2": -0.63, "r²SCAN+rVV10": -0.55, "optB88-vdW": -0.72, "RPBE": -0.81}], "agreement": {"margin": 0.05, "all methods but RPBE": {"on_each_member's_sign": {"agree": 6, "disagree": 0}, "on_each_pair's_order": {"agree": 7, "disagree": 2, "too_close_to_tell": 6}}, "all methods": {"on_each_member's_sign": {"agree": 6, "disagree": 0}, "on_each_pair's_order": {"agree": 4, "disagree": 3, "too_close_to_tell": 8}}, "r²SCAN+rVV10 against rev-vdW-DF2": {"on_each_member's_sign": {"agree": 6, "disagree": 0}, "on_each_pair's_order": {"agree": 9, "disagree": 1, "too_close_to_tell": 5}, "mean_difference": -0.0667, "mean_absolute_difference_as_percent_of_the_mean_size": 20.9, "mean_absolute_difference_in_changes_between_members_as_percent_of_their_mean_size": 79.4}, "optB88-vdW against rev-vdW-DF2": {"on_each_member's_sign": {"agree": 6, "disagree": 0}, "on_each_pair's_order": {"agree": 11, "disagree": 0, "too_close_to_tell": 4}, "mean_difference": -0.0517, "mean_absolute_difference_as_percent_of_the_mean_size": 11.6, "mean_absolute_difference_in_changes_between_members_as_percent_of_their_mean_size": 27.9}, "RPBE against rev-vdW-DF2": {"on_each_member's_sign": {"agree": 6, "disagree": 0}, "on_each_pair's_order": {"agree": 9, "disagree": 0, "too_close_to_tell": 6}, "mean_difference": -0.02, "mean_absolute_difference_as_percent_of_the_mean_size": 19.4, "mean_absolute_difference_in_changes_between_members_as_percent_of_their_mean_size": 97.1}}}, {"quantity": "the barrier, as the rise from the reactants to the highest of them, the top and the products, in eV", "methods_and_checks": ["Plane-wave PAW DFT. rev-vdW-DF2 made the structures and vibrations, from starts that learned potentials proposed, and r²SCAN+rVV10, optB88-vdW and RPBE are single points on those structures. optB88-vdW is close kin to rev-vdW-DF2, so their agreement shows little, and RPBE has no dispersion, so it binds large fragments too weakly. A star marks what is adsorbed. Each fragment is alone in its cell on a clean face, where a film that grows is crowded and rough. Energies are electronic, with no zero-point energy unless they say so. Against 15 barriers of small molecules on Ru, Rh, Ir and NiAl, derived from measurements (three are those of functionals that match molecular beams, one of them RPBE), the mean absolute error was 0.41 eV (46% of the mean size) in rev-vdW-DF2, 0.50 (55%) in r²SCAN+rVV10, 0.35 (39%) in optB88-vdW and 0.16 (18%) in RPBE. On average rev-vdW-DF2 put the 7 from the gas 0.56 eV (77%) too low, the 5 splittings on the surface 0.29 eV (31%) too low and the 3 recombinations 0.28 eV (22%) too high. In rev-vdW-DF2, 29 differences between them of over 0.2 eV (0.87 on average) were 58% off, and 86% had the right sign. So rev-vdW-DF2 missed our pass mark (0.2 eV and 25%, with differences under 50% off and 85% right in sign). RPBE met it. Trends between faces are barely tested. No measured case had a halogen, a precursor or a large ligand, or was on Mo or a silicide."], "members": [{"member": "CoSi₂(110)", "rev-vdW-DF2": 0.96, "r²SCAN+rVV10": 1.09, "optB88-vdW": 0.94, "RPBE": 0.86}, {"member": "NiAl(100)", "rev-vdW-DF2": 1.2, "r²SCAN+rVV10": 1.3, "optB88-vdW": 1.22, "RPBE": 1.14}, {"member": "NiAl(110)", "rev-vdW-DF2": 0.61, "r²SCAN+rVV10": 0.7, "optB88-vdW": 0.62, "RPBE": 0.55}, {"member": "NiSi(010)", "rev-vdW-DF2": 0.6, "r²SCAN+rVV10": 0.7, "optB88-vdW": 0.56, "RPBE": 0.56}, {"member": "NiSi₂(111)", "rev-vdW-DF2": 0.75, "r²SCAN+rVV10": 0.8, "optB88-vdW": 0.76, "RPBE": 0.92}, {"member": "Ni₂Al₃(10-11)", "rev-vdW-DF2": 0.94, "r²SCAN+rVV10": 1.14, "optB88-vdW": 0.91, "RPBE": 0.81}], "agreement": {"margin": 0.05, "all methods but RPBE": {"on_each_member's_sign": {"agree": 6, "disagree": 0}, "on_each_pair's_order": {"agree": 13, "disagree": 0, "too_close_to_tell": 2}}, "all methods": {"on_each_member's_sign": {"agree": 6, "disagree": 0}, "on_each_pair's_order": {"agree": 11, "disagree": 2, "too_close_to_tell": 2}}, "r²SCAN+rVV10 against rev-vdW-DF2": {"on_each_member's_sign": {"agree": 6, "disagree": 0}, "on_each_pair's_order": {"agree": 13, "disagree": 0, "too_close_to_tell": 2}, "mean_difference": 0.112, "mean_absolute_difference_as_percent_of_the_mean_size": 13.2, "mean_absolute_difference_in_changes_between_members_as_percent_of_their_mean_size": 20.5}, "optB88-vdW against rev-vdW-DF2": {"on_each_member's_sign": {"agree": 6, "disagree": 0}, "on_each_pair's_order": {"agree": 13, "disagree": 0, "too_close_to_tell": 2}, "mean_difference": -0.00833, "mean_absolute_difference_as_percent_of_the_mean_size": 2.6, "mean_absolute_difference_in_changes_between_members_as_percent_of_their_mean_size": 10.6}, "RPBE against rev-vdW-DF2": {"on_each_member's_sign": {"agree": 6, "disagree": 0}, "on_each_pair's_order": {"agree": 11, "disagree": 2, "too_close_to_tell": 2}, "mean_difference": -0.0367, "mean_absolute_difference_as_percent_of_the_mean_size": 11.1, "mean_absolute_difference_in_changes_between_members_as_percent_of_their_mean_size": 39.6}}}]}